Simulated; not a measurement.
{"material": "P4/mmm MnPt(110) on Pnnm CuSe₂(010)", "family": "joints between two conductors", "design": {"substrate": "CuSe2", "film": "MnPt", "fit": 1}, "method": "One abrupt interface between two stoichiometric slabs in vacuum, at 0 K, with the film strained to the substrate. Indices are on the axes of each space group's standard setting. Each crystal was relaxed beforehand in r²SCAN+rVV10 in VASP. The learned potential PET-MAD ranked its faces and endings, and with D3 chose the arrangement, and but for magnetic metals and some other magnets set the film's thinning and inner displacements and each slab's far face, which DFT holds as they are. r²SCAN+rVV10 in our DFT code (PAW, 480 eV, dipole correction) relaxed up to 6 Å on each side of the interface, and the same atoms of each slab alone, for up to three pairs of endings. The values are those of the pair with the highest work of separation less the cost of its two cuts, which is the potential's less what the bare slabs gain in DFT.", "check_against_measurements": {"summary": "The works were compared with published values for 30 pairs. The 6 pairs of solid elements, whose values rest on estimated surface energies, were 0.27 J/m² off (root mean square), but the 24 of a metal on a carbide, nitride or boride, mostly measured as liquid drops and then raised by 28% (the median by which the solid metals' calculated surface energies exceed their liquids' measured surface tensions), were 1.3 J/m² too high on average, and their differences hardly beat predicting none (1.15 against 1.26 J/m²). The work functions of 41 faces, nearly all of elements, were 0.31 eV off, and 0.11 eV too low on average. Works between other compounds, and the distance, are unchecked. About a fifth of the library was added after this comparison: most of its magnets, ordered alloys and semimetals, every crystal of over 24 atoms, and those with Pr, Nd or a noble gas.", "properties": {"work of separation": {"bar": "missed, with an error in a change of 1.18 J/m², against a bar of 0.45 and 1.44 for predicting no change", "least_change_taken_as_resolved": "1.45 J/m²"}, "contact potential": {"bar": "missed, with an error in a change of 0.41 eV, against a bar of 0.30 and 0.82 for predicting no change", "least_change_taken_as_resolved": "0.45 eV"}}}, "warnings": ["r²SCAN often makes a magnetic metal's moments too large, as it may MnPt's.", "Nothing tests how far the two crystals would react in time, or whether this interface could be grown. Other faces, endings or oxygen contents can give very different values."], "caution": "Some of these results are doubtful; see the notes after them.", "substrate": {"formula": "CuSe2", "space_group": "Pnnm", "lattice_lengths_A": [5.006, 6.195, 3.737], "face": "(010)", "cells_in_the_ending": 1, "outer_planes_before_relaxing": "Se, Cu at 0.7 Å, Se at 1.4 Å", "on_the_relaxed_bare_face": "each element's outermost atom lies at a depth of 0.0 Å for Se and 0.9 Å for Cu", "bare_work_function_eV": 5.21}, "film": {"formula": "MnPt", "space_group": "P4/mmm", "lattice_lengths_A": [2.826, 2.826, 3.649], "face": "(110)", "cells_in_the_ending": 1, "outer_planes_before_relaxing": "MnPt, MnPt at 2.0 Å", "on_the_relaxed_bare_face": "each element's outermost atom lies at a depth of 0.0 Å for Mn and 0.2 Å for Pt", "note": "The lattice lengths are the unstrained crystal's, and the bare levels the strained film's.", "bare_work_function_eV": 4.56}, "fit": "5 cells of MnPt(110) on 4 of CuSe₂(010), with [001] along [001], in 74.8 Å² and 108 atoms; the film is strained by +2.4% and +0.2% in the plane and −1.5% along its normal", "values": {"work_of_separation_J_per_m2": 2.16, "shortest_distance_across_A": 2.47, "contact_potential_eV": -0.65}, "standard_errors": {}, "definitions": {"work_of_separation_J_per_m2": "The energy to part the interface into two relaxed slabs, with the film still strained.", "shortest_distance_across_A": "The shortest distance between an atom of the substrate and one of the film.", "contact_potential_eV": "The film's work function less the substrate's, on the bare faces that join."}, "search": ["the learned potential PET-MAD, with D3's dispersion, relaxed 32 placings, and has a work of separation of 2.93 J/m² for this one", "CuSe₂ ends, before relaxing and in one cell of its face, in Se, Cu at 0.7 Å, Se at 1.4 Å", "MnPt ends, before relaxing and in one cell of its face, in MnPt, MnPt at 2.0 Å", "MnPt's (110) is (100) on the fcc-like axes that are often used for it", "the potential has no spin, and was given V in place of Mn", "in the search, magnetic MnPt kept its bulk's structure throughout"], "other_endings": [], "bonding": "shortest distance across 2.47 Å (Mn–Se, the film's atom first); contacts within 1.17 times their covalent radii and 0.7 Å of both atoms' shortest: Mn–Se 13.4 per nm² at 2.47–2.60 Å, Pt–Se 13.4 per nm² at 2.54–2.70 Å, Mn–Cu 1.3 per nm² at 3.01 Å", "magnetism": ["bulk MnPt is antiferromagnetic, with 4.0 µB on Mn, which came lowest from 6 collinear starts in VASP's r²SCAN before it was relaxed, by 72 meV for each magnetic atom; longer and non-collinear orders weren't tried, and the real crystal's may differ", "in our DFT code's spheres, which differ from VASP's, its magnetic atoms nearest the interface have 3.8 to 4.1 µB on Mn, against 4.3 µB on Mn at the bare face; inside the slab they have 4.0 µB on Mn", "MnPt's cells are counted as magnetic ones, and its slab's moments needn't cancel", "with spins started as in the bulk, the joined cell has −1.1 µB, and its parts −0.1"], "moments_of_the_structures_atoms_bohr_magnetons": [0.0, -0.0, 0.0, 0.0, -0.01, -0.0, -0.0, -0.01, -0.0, -0.03, -0.01, 0.07, 0.0, 0.0, 0.0, 0.0, 0.0, -0.0, -0.01, -0.02, -0.01, -0.07, -0.06, -0.05, -0.0, -0.0, 0.0, -0.0, 0.01, 0.0, -0.0, -0.02, -0.02, -0.03, -0.04, -0.03, -0.0, -0.0, -0.0, -0.0, -0.0, -0.0, -0.01, -0.01, -0.01, -0.0, -0.03, -0.02, -0.02, -4.25, 4.05, -0.03, 0.01, -4.03, 3.99, -0.02, 0.04, -3.99, 3.84, 0.04, -0.02, -4.25, 4.05, -0.03, 0.01, -4.05, 4.03, 0.01, 0.02, -3.85, 4.03, 0.14, -0.02, -4.25, 4.05, -0.03, 0.0, -4.04, 4.05, -0.01, 0.01, -4.02, 4.11, 0.04, -0.02, -4.25, 4.05, -0.03, 0.01, -4.02, 4.02, -0.02, 0.02, -3.99, 3.87, 0.03, -0.02, -4.25, 4.05, -0.03, 0.01, -4.02, 3.98, -0.03, 0.03, -3.96, 3.88, 0.04], "structure": {"cell_A": [[3.737, 0.0, 0.0], [0.0, 20.024, 0.0], [0.0, 0.0, 36.0]], "symbols": "Se Cu Se Se Cu Se Se Cu Se Se Cu Se Se Cu Se Se Cu Se Se Cu Se Se Cu Se Se Cu Se Se Cu Se Se Cu Se Se Cu Se Se Cu Se Se Cu Se Se Cu Se Se Cu Se Pt Mn Mn Pt Pt Mn Mn Pt Pt Mn Mn Pt Pt Mn Mn Pt Pt Mn Mn Pt Pt Mn Mn Pt Pt Mn Mn Pt Pt Mn Mn Pt Pt Mn Mn Pt Pt Mn Mn Pt Pt Mn Mn Pt Pt Mn Mn Pt Pt Mn Mn Pt Pt Mn Mn Pt Pt Mn Mn Pt", "substrate_atoms": 48, "positions_from_the_learned_potential_A": [[3.73, 3.91, 6.55], [1.86, 2.55, 7.46], [3.73, 0.89, 7.82], [1.86, 3.47, 9.74], [3.73, 0.02, 10.37], [1.86, 1.56, 11.1], [3.66, 3.93, 13.1], [1.8, 2.33, 13.53], [3.62, 0.87, 14.54], [1.31, 4.11, 17.5], [3.45, 19.58, 16.56], [2.4, 1.29, 18.02], [3.73, 8.92, 6.55], [1.86, 7.56, 7.46], [3.73, 5.89, 7.82], [1.86, 8.47, 9.74], [3.73, 5.03, 10.37], [1.86, 6.57, 11.1], [0.09, 9.07, 12.65], [1.91, 7.55, 13.46], [3.57, 5.89, 14.38], [2.02, 8.43, 15.72], [3.11, 5.43, 16.69], [0.49, 7.26, 18.03], [3.73, 13.93, 6.55], [1.86, 12.56, 7.46], [3.73, 10.9, 7.82], [1.86, 13.48, 9.74], [3.73, 10.03, 10.37], [1.86, 11.57, 11.1], [0.03, 14.19, 12.72], [1.93, 12.56, 13.38], [0.07, 10.98, 14.0], [2.03, 13.04, 15.76], [0.14, 9.78, 15.98], [0.5, 11.16, 17.97], [3.73, 18.93, 6.55], [1.86, 17.57, 7.46], [3.73, 15.91, 7.82], [1.86, 18.49, 9.74], [3.73, 15.04, 10.37], [1.86, 16.58, 11.1], [3.73, 19.09, 13.01], [1.87, 17.5, 13.4], [0.03, 16.07, 14.19], [1.48, 18.29, 17.45], [0.16, 14.39, 15.81], [0.48, 15.2, 18.02], [0.5, 7.25, 29.45], [2.37, 5.24, 29.45], [2.37, 7.25, 27.48], [0.5, 5.24, 27.48], [0.5, 7.25, 25.51], [2.37, 5.24, 25.51], [2.37, 7.25, 23.54], [0.5, 5.24, 23.54], [0.5, 7.25, 21.57], [2.37, 5.24, 21.57], [2.37, 7.25, 19.61], [0.5, 5.24, 19.61], [0.5, 3.24, 29.45], [2.37, 1.24, 29.45], [2.37, 3.24, 27.48], [0.5, 1.24, 27.48], [0.5, 3.24, 25.51], [2.37, 1.24, 25.51], [2.37, 3.24, 23.54], [0.5, 1.24, 23.54], [0.5, 3.24, 21.57], [2.37, 1.24, 21.57], [2.37, 3.24, 19.61], [0.5, 1.24, 19.61], [0.5, 19.26, 29.45], [2.37, 17.26, 29.45], [2.37, 19.26, 27.48], [0.5, 17.26, 27.48], [0.5, 19.26, 25.51], [2.37, 17.26, 25.51], [2.37, 19.26, 23.54], [0.5, 17.26, 23.54], [0.5, 19.26, 21.57], [2.37, 17.26, 21.57], [2.37, 19.26, 19.61], [0.5, 17.26, 19.61], [0.5, 15.26, 29.45], [2.37, 13.25, 29.45], [2.37, 15.26, 27.48], [0.5, 13.25, 27.48], [0.5, 15.26, 25.51], [2.37, 13.25, 25.51], [2.37, 15.26, 23.54], [0.5, 13.25, 23.54], [0.5, 15.26, 21.57], [2.37, 13.25, 21.57], [2.37, 15.26, 19.61], [0.5, 13.25, 19.61], [0.5, 11.25, 29.45], [2.37, 9.25, 29.45], [2.37, 11.25, 27.48], [0.5, 9.25, 27.48], [0.5, 11.25, 25.51], [2.37, 9.25, 25.51], [2.37, 11.25, 23.54], [0.5, 9.25, 23.54], [0.5, 11.25, 21.57], [2.37, 9.25, 21.57], [2.37, 11.25, 19.61], [0.5, 9.25, 19.61]], "relaxed_positions_A": [[3.73, 3.91, 6.55], [1.86, 2.55, 7.46], [3.73, 0.89, 7.82], [1.86, 3.47, 9.74], [3.73, 0.02, 10.37], [1.86, 1.56, 11.1], [3.68, 3.93, 13.08], [1.8, 2.34, 13.51], [3.62, 0.9, 14.5], [1.24, 4.26, 17.44], [3.31, 19.55, 16.53], [2.5, 1.35, 17.94], [3.73, 8.92, 6.55], [1.86, 7.56, 7.46], [3.73, 5.89, 7.82], [1.86, 8.47, 9.74], [3.73, 5.03, 10.37], [1.86, 6.57, 11.1], [0.09, 9.06, 12.67], [1.88, 7.55, 13.46], [3.63, 5.97, 14.29], [2.03, 8.42, 15.78], [3.08, 5.44, 16.53], [0.47, 7.35, 18.11], [3.73, 13.93, 6.55], [1.86, 12.56, 7.46], [3.73, 10.9, 7.82], [1.86, 13.48, 9.74], [3.73, 10.03, 10.37], [1.86, 11.57, 11.1], [-0.01, 14.21, 12.75], [1.91, 12.58, 13.39], [0.07, 11.0, 14.01], [2.07, 12.97, 15.8], [0.15, 9.81, 16.02], [0.48, 11.13, 18.05], [3.73, 18.93, 6.55], [1.86, 17.57, 7.46], [3.73, 15.91, 7.82], [1.86, 18.49, 9.74], [3.73, 15.04, 10.37], [1.86, 16.58, 11.1], [3.7, 19.07, 13.01], [1.85, 17.5, 13.39], [0.0, 16.08, 14.24], [1.34, 18.16, 17.25], [0.2, 14.34, 15.82], [0.48, 15.11, 18.06], [0.51, 7.24, 29.51], [2.38, 5.24, 29.51], [2.38, 7.24, 27.54], [0.51, 5.24, 27.54], [0.51, 7.24, 25.57], [2.38, 5.24, 25.57], [2.37, 7.23, 23.63], [0.51, 5.23, 23.62], [0.5, 7.24, 21.7], [2.39, 5.22, 21.63], [2.36, 7.29, 19.76], [0.55, 5.33, 19.7], [0.51, 3.24, 29.51], [2.38, 1.24, 29.51], [2.38, 3.24, 27.54], [0.51, 1.24, 27.54], [0.51, 3.24, 25.57], [2.38, 1.24, 25.57], [2.39, 3.22, 23.58], [0.52, 1.23, 23.56], [0.52, 3.27, 21.61], [2.41, 1.22, 21.54], [2.41, 3.33, 19.52], [0.56, 1.23, 19.73], [0.51, 19.26, 29.51], [2.38, 17.25, 29.51], [2.38, 19.26, 27.54], [0.51, 17.25, 27.54], [0.51, 19.26, 25.57], [2.38, 17.25, 25.57], [2.39, 19.26, 23.56], [0.52, 17.26, 23.59], [0.53, 19.21, 21.58], [2.4, 17.28, 21.56], [2.41, 19.21, 19.37], [0.56, 17.2, 19.61], [0.51, 15.25, 29.51], [2.38, 13.25, 29.51], [2.38, 15.25, 27.54], [0.51, 13.25, 27.54], [0.51, 15.25, 25.57], [2.38, 13.25, 25.57], [2.38, 15.27, 23.6], [0.5, 13.26, 23.62], [0.51, 15.26, 21.66], [2.36, 13.25, 21.66], [2.37, 15.21, 19.7], [0.48, 13.21, 19.76], [0.51, 11.25, 29.51], [2.38, 9.24, 29.51], [2.38, 11.25, 27.54], [0.51, 9.24, 27.54], [0.51, 11.25, 25.57], [2.38, 9.24, 25.57], [2.37, 11.26, 23.63], [0.5, 9.25, 23.63], [0.5, 11.25, 21.7], [2.36, 9.26, 21.69], [2.35, 11.24, 19.71], [0.48, 9.26, 19.81]], "largest_force_eV_per_A": 0.048}, "notes_on_the_results": {"warnings": ["The joined cell has rearranged, moving an atom of Se in CuSe₂ by 2.2 Å, and another search could end elsewhere.", "The crystals have begun to react or mix, and the values include that. These atoms have lost at least half of their shortest bonds to their own crystal, and are bonded to the other: 3 Se of CuSe₂ (from Se to Mn) and 2 Se of CuSe₂ (from Cu to Mn).", "In the joined cell, through much of the slab of CuSe₂, some distances between neighbours have changed by about 0.4 Å beyond any strain, so it may no longer have the structure that is named."]}, "run_times": ["structure search with the learned potential PET-MAD and D3 (108 atoms): 179 s on 16 vCPUs (Intel Xeon).", "r²SCAN+rVV10 relaxation of a slab in our DFT code, 3 runs (48 to 108 atoms): 98 to 2,312 s each on 16 vCPUs (Intel Xeon).", "r²SCAN+rVV10 single point of a slab in our DFT code (108 atoms): 834 s on 60 vCPUs (Intel Xeon).", "r²SCAN+rVV10 single point of a slab in our DFT code, 2 runs (48 to 60 atoms): 81 to 92 s each on 16 vCPUs (Intel Xeon)."]}